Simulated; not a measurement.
{"formula": "CoGaRhO4", "space_group": "P4_122", "property": "relaxed structure and formation energy", "method": {"name": "r²SCAN+U (U = 2.3 eV on Co)", "program": "dft", "known_error": "On oxides and halides with a U in our tests, it missed measured formation enthalpies by 0.03 eV per atom and volumes by 1% on average. Its competing phases and elements may have used any of our builds. Put on one zero, their energies agreed within 0.13 meV per atom in nine of ten, but about one magnetic run in fifty ended in another state."}, "notes": ["A learned potential took the relaxation's first steps, and DFT finished it. No distortion of lower symmetry was looked for, except any that an order of spins or orbitals brings, so the crystal may be unstable against one.", "The hull is built from a list of measured and predicted phases of these elements, in the same method. Most of those were relaxed by a learned potential and then loosely by DFT, which in a few left the potential's cell as it was.", "The energies of the metals with a U, and of O₂, F₂ and Cl₂, each have a shift that is fitted to measured formation enthalpies.", "A label such as O1 counts that element's sites, in the structure's order.", "The formation energy is relative to Co's fitted energy, α-Ga, fcc Rh and O₂'s fitted energy.", "Our list of phases has no other structure of this formula, so none was compared.", "Its gap is called direct or indirect in the zone of the magnetic cell, which is twice as large as the crystal's primitive cell and folds its bands.", "In our tests on oxides, the gap in r²SCAN with a U missed measured ones by 0.5 eV on average, and was about as often too wide as too narrow.", "r²SCAN+U can choose the wrong magnetic order, or give one to a crystal that really has none."], "caution": "Some of these results are doubtful; see the notes after them.", "values": {"formation_energy_eV_per_atom": -1.498, "energy_above_hull_meV_per_atom": 33, "band_gap_eV": 1.52, "gap_is_direct": true, "least_direct_gap_eV": 1.52, "density_g_per_cm3": 6.6, "volume_Å3_per_atom": 10.62, "magnetic_order": "antiferromagnetic", "kind_of_order_is_decided_in_this_method": true, "net_moment_μB_per_formula_unit": 0.0, "dimensions_of_bonding": 3, "is_polar": false, "nearest_neighbours_Å": {"Ga–O": 1.86, "Rh–O": 2.04, "Co–O": 2.07}, "neighbours": {"Co": "6 O (2 at 2.07, 2 at 2.10 and 2 at 2.11 Å) [CoO₆ octahedron, angles 86 to 94°]", "Ga": "4 O (2 at 1.86 and 2 at 1.89 Å) [GaO₄ tetrahedron]", "Rh": "6 O (2 at 2.04, 2 at 2.05 and 2 at 2.06 Å) [RhO₆ octahedron, angles 86 to 92°]", "O1": "1 Ga at 1.86 Å, 1 Rh at 2.04 Å and 2 Co at 2.07 and 2.10 Å", "O2": "1 Ga at 1.89 Å, 2 Rh at 2.05 and 2.06 Å and 1 Co at 2.11 Å"}, "shortest_distances_of_other_pairs_Å": {"Co–Co": 2.93, "Co–Rh": 2.97, "Rh–Rh": 3.0, "Co–Ga": 3.47, "Ga–Rh": 3.47, "Ga–Ga": 3.61}, "lowest_mixture_of_other_formulas": [{"formula": "CoGa2O4", "space_group": "Fd-3m", "share_of_atoms": 0.5, "formation_energy_eV_per_atom": -1.956, "structure_is_from": "the Materials Project"}, {"formula": "CoRh2O4", "space_group": "Fd-3m", "share_of_atoms": 0.5, "formation_energy_eV_per_atom": -1.107, "structure_is_from": "the Materials Project"}], "energy_above_that_mixture_meV_per_atom": 33}, "structure": {"cell": {"a": 5.941, "c": 8.427}, "sites": [["Co", "4a", 0, 0.2416, 0], ["Ga", "4c", 0.2531, 0.2531, 0.375], ["Rh", "4b", 0.5, 0.2456, 0], ["O", "8d", 0.004, 0.2554, 0.7509], ["O", "8d", 0.2539, 0.4901, 0.993]], "relaxed_in": "r²SCAN+U (U = 2.3 eV on Co)", "before_relaxation": {"source": "a calculated one from the Open Quantum Materials Database", "space_group": "P4_122", "cell": {"a": 5.971, "c": 8.364}, "sites": [["Co", "4a", 0, 0.2402, 0], ["Ga", "4c", 0.2546, 0.2546, 0.375], ["Rh", "4b", 0.5, 0.2435, 0], ["O", "8d", 0.0029, 0.2541, 0.7521], ["O", "8d", 0.2533, 0.4856, 0.9955]]}}, "notes_on_the_results": {"notes": ["Through its 6 O, Co shares edges with 2 Co and 4 Rh, and corners with 6 Ga. Through its 4 O, Ga shares corners with 6 Co and 6 Rh. Through its 6 O, Rh shares edges with 4 Co and 2 Rh, and corners with 6 Ga.", "Occupations of the d shells' natural orbitals, out of 1 for each spin, with U = 2.3 eV on Co: Co, majority 1.00 × 3, 0.99 × 2 and minority 0.99 × 2, 0.12 × 2, 0.04.", "The electrons with a U may settle in several states, and this is the lowest that a search found in this cell."]}, "run_times": {"relaxation_and_ground_state": ["The learned potential PET-OMat, first guess at the structure, which DFT may not use (28 atoms): 12 s on 4 vCPUs (AMD EPYC).", "r²SCAN+U single point, 7 runs (28 atoms): from 19 s (36 k-points, light settings) to 49 s (36 k-points, spin-polarised) on 4 vCPUs (Intel Xeon), summing to 4.3 min.", "r²SCAN+U single point, 11 runs (spin-polarised): from 10 s (56 atoms, 16 k-points, light settings) to 88 s (56 atoms, 96 k-points) on 16 vCPUs, summing to 6.5 min.", "r²SCAN+U search for the lowest filling of the orbitals, 2 runs (spin-polarised, light settings): 65 s (56 atoms, 4 k-points) and 3.4 min (28 atoms, 8 k-points) on 4 vCPUs (Intel Xeon).", "r²SCAN+U relaxation (28 atoms, 36 k-points, spin-polarised, 5 steps): 40 s on 16 vCPUs (Intel Xeon).", "r²SCAN+U single point with band energies, 2 runs (56 atoms, 96 k-points, spin-polarised): 2.0 min (bands at 5 k-points) and 3.4 min (bands at 52 k-points) on 16 vCPUs (Intel Xeon).", "Together these used 4.0 vCPU-hours."]}}